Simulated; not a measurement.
{"formula": "PbS", "space_group": "Fm-3m", "property": "the optical frequencies, with the atoms that move in each", "method": {"name": "lattice dynamics at Γ, starting from the crystal as relaxed in r²SCAN-L", "program": "VASP 6.6.1", "run_in": "r²SCAN-L", "as_run": ["VASP calculated the vibrations at Γ from displacements in r²SCAN-L, for the relaxed crystal."], "in_general": "The harmonic frequencies at the zone centre of the primitive cell are calculated in the ground state's own method and magnetic order, for a metal or an insulator. They leave out the longitudinal shift, anharmonicity and the rest of the zone, so they can't show that a crystal is stable. Against 15 or more crystals' measurements, r²SCAN's and HSE06's highest frequency was typically 2 or 3% off, more if soft. Our DFT code gives the force constants, or VASP the forces on displaced atoms, from which our own scripts take them. The scripts impose the crystal's symmetry and the acoustic sum rule, and find the modes."}, "notes": ["VASP calculated the vibrations at Γ from displacements in r²SCAN-L, for the relaxed crystal."], "values": {"lowest_optical_vibration_at_Γ_in_cm⁻¹": 40, "highest_vibration_at_Γ_without_the_longitudinal_shift_in_cm⁻¹": 40}, "structure": {"cell": {"a": 5.987}, "sites": [["Pb", "4a", 0, 0, 0], ["S", "4b", 0.5, 0.5, 0.5]], "relaxed_in": "r²SCAN-L", "starting_structure": "a measured one from the Crystallography Open Database"}, "notes_on_the_results": {"notes": ["Optical vibrations at Γ in cm⁻¹: 40 (×3). Its kinetic energy is 87% S and 13% Pb. In a polar crystal these are the transverse frequencies.", "Each element's frequency in cm⁻¹, if one of its atoms moved in every primitive cell, all in step, with the other atoms held, as a root mean square over sites and directions: Pb 15 and S 38. The root mean square of all the frequencies at Γ, with the three acoustic ones as zero, is 29 cm⁻¹."]}, "run_times": {"this_calculation": ["VASP, r²SCAN-L forces in one displaced cell for Γ phonons, 4 runs (2 atoms): from 49 s (9×9×9 k-mesh) to 1.9 min (14×14×14 k-mesh) on 16 vCPUs, summing to 5.2 min."]}}